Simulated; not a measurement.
{"series": "Crystals in Fm-3m with 2 Pd, 1 Sc and 1 X in the primitive cell: Hall coefficients", "what_changes": "the element X, and at times its site or the structure's type", "about": "These values are gathered from the members' own records, and the series may have further members that aren't given here. A pair of members is compared in the methods that have both. The methods disagree on it if two put it in opposite orders, each by more than any stated margin, and it's otherwise too close to tell if one is within that margin. Signs are counted likewise. A percentage is null where the mean size is within the margin. Agreement between methods doesn't show that they're right.", "quantities": [{"quantity": "the mean weak-field Hall coefficient at 295 K, for equal mean free paths, in 1e-10 m³/C", "methods_and_checks": ["Plane-wave PAW DFT, on perfect crystals at zero pressure, some of which may really be disordered, or stable only at another pressure or temperature. The main method is r²SCAN. Every method takes the main one's 0 K lattice. The transport is semiclassical, and the scattering isn't calculated: all states are assumed to have equal paths. The mean is a third of the Hall tensor's trace, and is negative for electrons. Our Hall coefficients missed their lab check, which was fixed beforehand for equal paths. In 15 nonmagnetic compounds at room temperature, two of them silicides and none an aluminide, the main method's differed from the measured ones by a median 59%, with one sign wrong, and 5 of 14 elements' signs were wrong too. For equal times the compounds' differed by 57%, with no sign wrong. With the phonons' own scattering they differed by 39%, with no sign wrong, in the 14 that gave a value. Most of the measurements are of films or were read off figures, and three doubtful ones were left out. Other studies of three of our worst misses, which we looked for only afterwards, differ from those used by up to tenfold and lie nearer to ours, so these figures may overstate our errors up to twofold."], "members": [{"member": "Pd2ScAl (Fm-3m)", "note": "In HSE06 the program warned of a possible lower state, with a gap or unpaired spins, though true metals can get that warning too. None was searched for. Its lattice has imaginary harmonic phonons at 295 K in PBEsol, of up to 1.9i meV. Whether the real crystal keeps this structure wasn't calculated. In PBEsol the program warned that its phonons hadn't converged with their meshes.", "r²SCAN": 1.36, "PBEsol": 1.46, "LAK": 1.28, "HSE06": 1.21, "r²SCAN with spin–orbit coupling": 1.19}, {"member": "ScPd2Ga (Fm-3m)", "note": "In HSE06 the program warned of a possible lower state, with a gap or unpaired spins, though true metals can get that warning too. None was searched for. Its lattice has imaginary harmonic phonons at 295 K in r²SCAN, PBEsol and RPBE, of up to 4.7i meV. Whether the real crystal keeps this structure wasn't calculated.", "r²SCAN": 1.04, "PBEsol": 1.08, "LAK": 1.01, "HSE06": 0.967, "r²SCAN with spin–orbit coupling": 1.0}, {"member": "ScPd2In (Fm-3m)", "note": "In HSE06 the program warned of a possible lower state, with a gap or unpaired spins, though true metals can get that warning too. None was searched for. Its lattice has imaginary harmonic phonons at 295 K in PBEsol, of up to 2i meV. Whether the real crystal keeps this structure wasn't calculated.", "r²SCAN": 0.995, "PBEsol": 1.01, "LAK": 0.99, "HSE06": 0.926, "r²SCAN with spin–orbit coupling": 0.984}, {"member": "ScPd2Sn (Fm-3m)", "r²SCAN": 3.83, "PBEsol": 3.92, "LAK": 3.78, "HSE06": 3.57, "r²SCAN with spin–orbit coupling": 3.77}], "agreement": {"margin": 0.05, "all methods": {"on_each_member's_sign": {"agree": 4, "disagree": 0}, "on_each_pair's_order": {"agree": 5, "disagree": 0, "too_close_to_tell": 1}}, "PBEsol against r²SCAN": {"on_each_member's_sign": {"agree": 4, "disagree": 0}, "on_each_pair's_order": {"agree": 5, "disagree": 0, "too_close_to_tell": 1}, "mean_difference": 0.0612, "mean_absolute_difference_as_percent_of_the_mean_size": 3.4, "mean_absolute_difference_in_changes_between_members_as_percent_of_their_mean_size": 3.5}, "LAK against r²SCAN": {"on_each_member's_sign": {"agree": 4, "disagree": 0}, "on_each_pair's_order": {"agree": 5, "disagree": 0, "too_close_to_tell": 1}, "mean_difference": -0.0413, "mean_absolute_difference_as_percent_of_the_mean_size": 2.3, "mean_absolute_difference_in_changes_between_members_as_percent_of_their_mean_size": 2.8}, "HSE06 against r²SCAN": {"on_each_member's_sign": {"agree": 4, "disagree": 0}, "on_each_pair's_order": {"agree": 5, "disagree": 0, "too_close_to_tell": 1}, "mean_difference": -0.138, "mean_absolute_difference_as_percent_of_the_mean_size": 7.6, "mean_absolute_difference_in_changes_between_members_as_percent_of_their_mean_size": 7.4}, "r²SCAN with spin–orbit coupling against r²SCAN": {"on_each_member's_sign": {"agree": 4, "disagree": 0}, "on_each_pair's_order": {"agree": 5, "disagree": 0, "too_close_to_tell": 1}, "mean_difference": -0.0703, "mean_absolute_difference_as_percent_of_the_mean_size": 3.9, "mean_absolute_difference_in_changes_between_members_as_percent_of_their_mean_size": 5.6}}}, {"quantity": "the mean weak-field Hall coefficient at 295 K, for equal relaxation times, in 1e-10 m³/C", "methods_and_checks": ["Plane-wave PAW DFT, on perfect crystals at zero pressure, some of which may really be disordered, or stable only at another pressure or temperature. The main method is r²SCAN. Every method takes the main one's 0 K lattice. The transport is semiclassical, and the scattering isn't calculated: all states are assumed to have equal times. The mean is a third of the Hall tensor's trace, and is negative for electrons. Our Hall coefficients missed their lab check, which was fixed beforehand for equal paths. In 15 nonmagnetic compounds at room temperature, two of them silicides and none an aluminide, the main method's differed from the measured ones by a median 59%, with one sign wrong, and 5 of 14 elements' signs were wrong too. For equal times the compounds' differed by 57%, with no sign wrong. With the phonons' own scattering they differed by 39%, with no sign wrong, in the 14 that gave a value. Most of the measurements are of films or were read off figures, and three doubtful ones were left out. Other studies of three of our worst misses, which we looked for only afterwards, differ from those used by up to tenfold and lie nearer to ours, so these figures may overstate our errors up to twofold."], "members": [{"member": "Pd2ScAl (Fm-3m)", "note": "In HSE06 the program warned of a possible lower state, with a gap or unpaired spins, though true metals can get that warning too. None was searched for. Its lattice has imaginary harmonic phonons at 295 K in PBEsol, of up to 1.9i meV. Whether the real crystal keeps this structure wasn't calculated. In PBEsol the program warned that its phonons hadn't converged with their meshes.", "r²SCAN": 0.637, "PBEsol": 0.653, "LAK": 0.659, "HSE06": 0.533, "r²SCAN with spin–orbit coupling": 0.572}, {"member": "ScPd2Ga (Fm-3m)", "note": "In HSE06 the program warned of a possible lower state, with a gap or unpaired spins, though true metals can get that warning too. None was searched for. Its lattice has imaginary harmonic phonons at 295 K in r²SCAN, PBEsol and RPBE, of up to 4.7i meV. Whether the real crystal keeps this structure wasn't calculated.", "r²SCAN": 0.445, "PBEsol": 0.472, "LAK": 0.437, "HSE06": 0.363, "r²SCAN with spin–orbit coupling": 0.393}, {"member": "ScPd2In (Fm-3m)", "note": "In HSE06 the program warned of a possible lower state, with a gap or unpaired spins, though true metals can get that warning too. None was searched for. Its lattice has imaginary harmonic phonons at 295 K in PBEsol, of up to 2i meV. Whether the real crystal keeps this structure wasn't calculated.", "r²SCAN": 0.302, "PBEsol": 0.3, "LAK": 0.324, "HSE06": 0.245, "r²SCAN with spin–orbit coupling": 0.28}, {"member": "ScPd2Sn (Fm-3m)", "r²SCAN": 3.63, "PBEsol": 3.83, "LAK": 3.53, "HSE06": 3.11, "r²SCAN with spin–orbit coupling": 3.52}], "agreement": {"margin": 0.05, "all methods": {"on_each_member's_sign": {"agree": 4, "disagree": 0}, "on_each_pair's_order": {"agree": 6, "disagree": 0}}, "PBEsol against r²SCAN": {"on_each_member's_sign": {"agree": 4, "disagree": 0}, "on_each_pair's_order": {"agree": 6, "disagree": 0}, "mean_difference": 0.0603, "mean_absolute_difference_as_percent_of_the_mean_size": 4.9, "mean_absolute_difference_in_changes_between_members_as_percent_of_their_mean_size": 6.1}, "LAK against r²SCAN": {"on_each_member's_sign": {"agree": 4, "disagree": 0}, "on_each_pair's_order": {"agree": 6, "disagree": 0}, "mean_difference": -0.016, "mean_absolute_difference_as_percent_of_the_mean_size": 3.0, "mean_absolute_difference_in_changes_between_members_as_percent_of_their_mean_size": 3.9}, "HSE06 against r²SCAN": {"on_each_member's_sign": {"agree": 4, "disagree": 0}, "on_each_pair's_order": {"agree": 6, "disagree": 0}, "mean_difference": -0.191, "mean_absolute_difference_as_percent_of_the_mean_size": 15.2, "mean_absolute_difference_in_changes_between_members_as_percent_of_their_mean_size": 13.9}, "r²SCAN with spin–orbit coupling against r²SCAN": {"on_each_member's_sign": {"agree": 4, "disagree": 0}, "on_each_pair's_order": {"agree": 6, "disagree": 0}, "mean_difference": -0.0622, "mean_absolute_difference_as_percent_of_the_mean_size": 5.0, "mean_absolute_difference_in_changes_between_members_as_percent_of_their_mean_size": 2.7}}}, {"quantity": "the mean weak-field Hall coefficient at 295 K, for the phonons' own scattering, in 1e-10 m³/C", "methods_and_checks": ["Plane-wave PAW DFT, on perfect crystals at zero pressure, some of which may really be disordered, or stable only at another pressure or temperature. The main method is r²SCAN. The linearised Boltzmann equation was solved at 295 K, at each functional's own 0 K lattice and without spin–orbit coupling, with harmonic phonons and their couplings from density-functional perturbation theory. It leaves out thermal expansion, anharmonicity, defects and all other scattering. The mean is a third of the Hall tensor's trace, and is negative for electrons. Our Hall coefficients missed their lab check, which was fixed beforehand for equal paths. In 15 nonmagnetic compounds at room temperature, two of them silicides and none an aluminide, the main method's differed from the measured ones by a median 59%, with one sign wrong, and 5 of 14 elements' signs were wrong too. For equal times the compounds' differed by 57%, with no sign wrong. With the phonons' own scattering they differed by 39%, with no sign wrong, in the 14 that gave a value. Most of the measurements are of films or were read off figures, and three doubtful ones were left out. Other studies of three of our worst misses, which we looked for only afterwards, differ from those used by up to tenfold and lie nearer to ours, so these figures may overstate our errors up to twofold."], "members": [{"member": "Pd2ScAl (Fm-3m)", "note": "In HSE06 the program warned of a possible lower state, with a gap or unpaired spins, though true metals can get that warning too. None was searched for. Its lattice has imaginary harmonic phonons at 295 K in PBEsol, of up to 1.9i meV. Whether the real crystal keeps this structure wasn't calculated. In PBEsol the program warned that its phonons hadn't converged with their meshes. There's no value in PBEsol.", "r²SCAN": 1.76, "RPBE": 1.31}, {"member": "ScPd2Ga (Fm-3m)", "note": "In HSE06 the program warned of a possible lower state, with a gap or unpaired spins, though true metals can get that warning too. None was searched for. Its lattice has imaginary harmonic phonons at 295 K in r²SCAN, PBEsol and RPBE, of up to 4.7i meV. Whether the real crystal keeps this structure wasn't calculated. There's no value in r²SCAN, PBEsol and RPBE."}, {"member": "ScPd2In (Fm-3m)", "note": "In HSE06 the program warned of a possible lower state, with a gap or unpaired spins, though true metals can get that warning too. None was searched for. Its lattice has imaginary harmonic phonons at 295 K in PBEsol, of up to 2i meV. Whether the real crystal keeps this structure wasn't calculated. There's no value in PBEsol.", "r²SCAN": 0.632, "RPBE": 0.416}, {"member": "ScPd2Sn (Fm-3m)", "r²SCAN": 8.73, "PBEsol": 11.1, "RPBE": 7.33}], "agreement": {"margin": 0.05, "all methods": {"on_each_member's_sign": {"agree": 3, "disagree": 0}, "on_each_pair's_order": {"agree": 3, "disagree": 0}}, "RPBE against r²SCAN": {"on_each_member's_sign": {"agree": 3, "disagree": 0}, "on_each_pair's_order": {"agree": 3, "disagree": 0}, "mean_difference": -0.689, "mean_absolute_difference_as_percent_of_the_mean_size": 18.6, "mean_absolute_difference_in_changes_between_members_as_percent_of_their_mean_size": 14.6}}}, {"quantity": "the transverse magnetoresistance at 295 K, in 10 T and for a path of 10 nm, in %", "methods_and_checks": ["Plane-wave PAW DFT, on perfect crystals at zero pressure, some of which may really be disordered, or stable only at another pressure or temperature. The main method is r²SCAN. Every method takes the main one's 0 K lattice. The transport is semiclassical, and the scattering isn't calculated: all states are assumed to have equal paths. It's a mean over three axes at right angles, and has no lab check."], "members": [{"member": "Pd2ScAl (Fm-3m)", "note": "In HSE06 the program warned of a possible lower state, with a gap or unpaired spins, though true metals can get that warning too. None was searched for. Its lattice has imaginary harmonic phonons at 295 K in PBEsol, of up to 1.9i meV. Whether the real crystal keeps this structure wasn't calculated. In PBEsol the program warned that its phonons hadn't converged with their meshes.", "r²SCAN": 0.88, "PBEsol": 0.9, "LAK": 0.85, "HSE06": 0.86, "r²SCAN with spin–orbit coupling": 0.72}, {"member": "ScPd2Ga (Fm-3m)", "note": "In HSE06 the program warned of a possible lower state, with a gap or unpaired spins, though true metals can get that warning too. None was searched for. Its lattice has imaginary harmonic phonons at 295 K in r²SCAN, PBEsol and RPBE, of up to 4.7i meV. Whether the real crystal keeps this structure wasn't calculated.", "r²SCAN": 0.92, "PBEsol": 0.94, "LAK": 0.9, "HSE06": 0.9, "r²SCAN with spin–orbit coupling": 0.81}, {"member": "ScPd2In (Fm-3m)", "note": "In HSE06 the program warned of a possible lower state, with a gap or unpaired spins, though true metals can get that warning too. None was searched for. Its lattice has imaginary harmonic phonons at 295 K in PBEsol, of up to 2i meV. Whether the real crystal keeps this structure wasn't calculated.", "r²SCAN": 0.93, "PBEsol": 0.95, "LAK": 0.9, "HSE06": 0.9, "r²SCAN with spin–orbit coupling": 0.88}, {"member": "ScPd2Sn (Fm-3m)", "r²SCAN": 1.1, "PBEsol": 1.2, "LAK": 0.97, "HSE06": 0.98, "r²SCAN with spin–orbit coupling": 0.97}], "agreement": {"margin": 0.01, "all methods": {"on_each_member's_sign": {"agree": 4, "disagree": 0}, "on_each_pair's_order": {"agree": 5, "disagree": 0, "too_close_to_tell": 1}}, "PBEsol against r²SCAN": {"on_each_member's_sign": {"agree": 4, "disagree": 0}, "on_each_pair's_order": {"agree": 5, "disagree": 0, "too_close_to_tell": 1}, "mean_difference": 0.04, "mean_absolute_difference_as_percent_of_the_mean_size": 4.2, "mean_absolute_difference_in_changes_between_members_as_percent_of_their_mean_size": 35.8}, "LAK against r²SCAN": {"on_each_member's_sign": {"agree": 4, "disagree": 0}, "on_each_pair's_order": {"agree": 5, "disagree": 0, "too_close_to_tell": 1}, "mean_difference": -0.0525, "mean_absolute_difference_as_percent_of_the_mean_size": 5.5, "mean_absolute_difference_in_changes_between_members_as_percent_of_their_mean_size": 49.3}, "HSE06 against r²SCAN": {"on_each_member's_sign": {"agree": 4, "disagree": 0}, "on_each_pair's_order": {"agree": 5, "disagree": 0, "too_close_to_tell": 1}, "mean_difference": -0.0475, "mean_absolute_difference_as_percent_of_the_mean_size": 5.0, "mean_absolute_difference_in_changes_between_members_as_percent_of_their_mean_size": 46.3}, "r²SCAN with spin–orbit coupling against r²SCAN": {"on_each_member's_sign": {"agree": 4, "disagree": 0}, "on_each_pair's_order": {"agree": 5, "disagree": 0, "too_close_to_tell": 1}, "mean_difference": -0.113, "mean_absolute_difference_as_percent_of_the_mean_size": 11.7, "mean_absolute_difference_in_changes_between_members_as_percent_of_their_mean_size": 52.2}}}]}